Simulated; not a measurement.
{"formula": "KPdPaTe3", "space_group": "Cmcm", "property": "orbital make-up of the electronic states", "method": {"name": "r²SCAN+rVV10, with Löwdin's projections of the states", "program": "our DFT code", "known_error": "In our tests on 61 crystals, our DFT code and VASP agreed within 0.05 eV on a centre and 1 point on a share nine times in ten, but another choice of orbitals often changes a share by 10 to 60% of itself, and typically moves a centre by 0.1 eV, or by 0.3 for an early metal's d and 0.7 for a metal's p."}, "notes": ["Our DFT code projects the states on free atoms' orbitals, made orthogonal by Löwdin's method, and our own script averages over energy, so counts and shares are approximate.", "A shell's centre is the mean energy of the middle 80% of its filled states, over all its element's atoms, and its marks are the means around their 10% and 90% points. Its count includes its share of the bonds, so a formally empty shell has one too.", "Energies are from the valence-band top, and states are counted down to −12 eV, or −17 for K 3p, Pa 6d, Te 5s and Te 5p. A shell may have gaps between its marks, so its centre is a mean and needn't be a level. Weight in a distant band can pull a mark far out, and the centre too.", "In reality the 5f states of Pa are much changed by spin–orbit coupling and by correlation, which are left out, so their figures are only a rough guide.", "The shares of the highest filled and the lowest empty state are means over any states that are degenerate with them. Those within 0.3 eV can differ, since a flatter band nearby can outweigh that state.", "The rest of the states lies in shells that aren't named, such as most elements' outer s, or in no orbital, as between the atoms. Most metals' empty p shells aren't projected on, so their neighbours' counts and shares take in part of that weight.", "The d shell of Pa is wide enough to take in part of the neighbours' states, so its weight in the filled states can be too high.", "These states are calculated without spin–orbit coupling, which would split Te 5p, and could mix or swap the make-up of the band edges.", "The remaining notes are on the crystal's structure and ground state.", "Few compounds of Pa have been made, so a missing competing phase is likelier than usual.", "The ground state's two gaps alone don't show whether spin–orbit coupling has inverted the bands.", "Without spin–orbit coupling, a narrow gap in r²SCAN+rVV10 of a compound of Sb, Te, Hg or Tl can be too wide as well as too narrow.", "With spin–orbit coupling a gap in r²SCAN+rVV10 is usually too narrow, unless the bands are inverted, so it needn't be nearer the real one than the gap without."], "structure": {"cell": {"a": 4.3, "b": 15.458, "c": 11.052}, "sites": [["K", "4c", 0, 0.2476, 0.25], ["Pd", "4c", 0, 0.5305, 0.25], ["Pa", "4a", 0, 0, 0], ["Te", "4c", 0, 0.9255, 0.25], ["Te", "8f", 0, 0.3663, 0.5541]], "relaxed_in": "r²SCAN+rVV10", "starting_structure": "a calculated one from the Alexandria database"}, "values": {"filled_shells": {"K 3p": {"electrons_per_atom": 6.0, "centre_eV": -14.51, "lower_mark_eV": -14.6, "upper_mark_eV": -14.5}, "Pd 4d": {"electrons_per_atom": 9.4, "centre_eV": -2.54, "lower_mark_eV": -4.1, "upper_mark_eV": -0.8}, "Pa 6d": {"electrons_per_atom": 3.0, "centre_eV": null, "lower_mark_eV": null, "upper_mark_eV": -1.2}, "Pa 5f": {"electrons_per_atom": 1.7, "centre_eV": -1.28, "lower_mark_eV": -3.4, "upper_mark_eV": -0.4}, "Te 5s": {"electrons_per_atom": 1.7, "centre_eV": -11.14, "lower_mark_eV": -11.7, "upper_mark_eV": -8.9}, "Te 5p": {"electrons_per_atom": 4.3, "centre_eV": -2.79, "lower_mark_eV": -4.4, "upper_mark_eV": -0.9}}, "shares_within_0.3_eV_of_the_valence_band_top_percent": {"Te 5p": 32, "Pd 4d": 32, "Pa 5f": 27, "Pa 6d": 6, "the rest": 2}, "shares_within_0.3_eV_of_the_conduction_band_bottom_percent": {"Pa 5f": 91, "Pa 6d": 4, "Te 5p": 2, "Pd 4d": 1, "the rest": 1}, "shares_of_the_highest_filled_state_percent": {"Pa 5f": 45, "Pd 4d": 27, "Te 5p": 27, "the rest": 1}, "shares_of_the_lowest_empty_state_percent": {"Pa 5f": 97, "Pd 4d": 1, "the rest": 1}}, "ground_state": {"method": "r²SCAN+rVV10", "program": "our DFT code", "energy_above_hull_meV_per_atom": 0, "magnetic_order": "none"}, "notes_on_the_results": {"notes": ["Part of Pa 6d lies far down, among the s bands, which pull its lower mark down to −10.5 eV, and can pull its centre too, which comes out at −3.67 eV, so neither is given as a value.", "The highest energy at which K 3p holds most of the states is −14.45 eV, and the next band begins 2.25 eV above that."]}, "run_times": {"this_property": ["Our DFT code, r²SCAN+rVV10 single point with density of states (12 atoms, 147 k-points, 980-point k-mesh for the density of states): 97 s on 16 vCPUs (Intel Xeon)."]}}